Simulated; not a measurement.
{"formula": "NaLi3Pa2Se6", "space_group": "C2/m", "property": "effective masses", "method": {"name": "r²SCAN without spin–orbit coupling or phonons, as the bare bands' conductivity masses, averaged over each edge's carriers at 300 K", "program": "The DFT code and BoltzTraP2 26.3.1"}, "notes": ["A carrier's mass is the harmonic mean over directions.", "The distance to the next band is the least at one k-point, among the states within 0.1 eV of the edge.", "The masses are averaged over magnetic domains.", "The moments are held in their order, which a real crystal may have lost at 300 K. Another order, even of nearly the same energy, can halve or double a heavy mass.", "Values are capped at 50 mₑ. A heavier mass is only rough, and the interpolation's noise can make it far too light.", "In reality an actinide's 5f bands are much changed by spin–orbit coupling and by correlation, which are left out, so the figures for any edge that is made of them are only a rough guide.", "The remaining notes are on the crystal's structure and ground state.", "Few compounds of Pa have been made, so a missing competing phase is likelier than usual.", "A partly filled 5f shell has several states in r²SCAN, and a calculation can end in one that is up to 0.1 eV per atom above the lowest, with another gap and another ranking of the magnetic orders.", "r²SCAN puts the filled 5f levels of protactinium too high and the empty ones too low, so the real gap may be much wider than r²SCAN's.", "With spin–orbit coupling a gap in r²SCAN is usually too narrow, so it needn't be nearer the real one than the gap without.", "r²SCAN can choose the wrong magnetic order, or give one to a crystal that really has none."], "caution": "Some of these results are doubtful; see the notes after them.", "structure": {"cell": {"a": 17.386, "b": 4.174, "c": 8.183, "beta": 101.97}, "sites": [["Na", "2a", 0, 0, 0], ["Li", "2c", 0, 0, 0.5], ["Li", "4i", 0.3412, 0, 0.164], ["Pa", "4i", 0.3425, 0, 0.6791], ["Se", "4i", 0.1685, 0, 0.5759], ["Se", "4i", 0.1747, 0, 0.0913], ["Se", "4i", 0.5018, 0, 0.7376]], "relaxed_in": "r²SCAN", "starting_structure": "a calculated one from the Alexandria database"}, "values": {"electron_mass_mₑ": 5.0, "electron_masses_by_direction_mₑ": {"along c": 2.7, "along b": 4.9, "normal to the bc plane": 32}, "electron_density_of_states_mass_mₑ": 4.5, "effective_density_of_conduction_states_at_300_K_per_cm3": 2.4e+20, "distance_to_the_next_conduction_band_of_its_spin_eV": 0.01, "hole_mass_mₑ": "over 50", "hole_masses_by_direction_mₑ": {"at 30° from the normal to the ab plane": "over 50", "along b": "over 50", "at 8° from [10−1]": "over 50"}, "hole_density_of_states_mass_mₑ": 22, "effective_density_of_valence_states_at_300_K_per_cm3": 2.5e+21, "distance_to_the_next_valence_band_of_its_spin_eV": 0.05}, "ground_state": {"method": "r²SCAN", "program": "dft", "energy_above_hull_meV_per_atom": 42, "magnetic_order": "antiferromagnetic"}, "notes_on_the_results": {"notes": ["Holes: 130 mₑ at 30° from the normal to the ab plane, 230 along b and 500 at 8° from [10−1], with a harmonic mean of 210. Their density-of-states mass, with all bands and valleys, is 21.5 mₑ. At the edge's own wavevector, the next band of its spin lies 0.08 eV lower. Among the states within 0.1 eV of the edge, that vertical distance falls to about 0.05 eV.", "The gap of these bands, 0.64 eV, is well under HSE06's, 1.92, so their edges may be other states than the real ones, or have other shapes.", "The magnetic cell is twice as large as the crystal's primitive cell. That folds the bands, so the next band can be the same one, brought from another wavevector.", "The remaining notes are on the crystal's structure and ground state.", "The ground state's moments on protactinium are the spins alone, without the orbital moments that spin–orbit coupling brings. The real moments on protactinium, and their order, may be quite different, or they may vanish.", "Against the structure on which the magnetic orders were first compared, the lowest one's relaxation strains the crystal by up to 2.9% and shifts atoms by up to 0.05 Å.", "The ground state's band edges weren't searched for again with spin–orbit coupling, so its gap with that may be too wide."], "on_the_method": {"known_error": "We have no test on magnets or on bands as narrow as its electrons' and holes', whose masses depend strongly on the functional, and whose real carriers often hop as small polarons."}}, "run_times": {"this_property": ["r²SCAN single point with band energies, 5 runs (24 atoms, 75 k-points, spin-polarised): from 2.5 min (bands at 50 k-points) to 5.2 min (bands at 320 k-points) on 16 vCPUs (Intel Xeon), summing to 20 min.", "BoltzTraP2, band interpolation and Boltzmann transport (24 atoms, 18 bands, 401 irreducible k-points): 5 s on 4 vCPUs (AMD EPYC).", "Together these used 5.3 vCPU-hours."]}}